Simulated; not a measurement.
{"formula": "SrMn3(P2O7)2", "space_group": "P2_1/c", "property": "band gap and magnetic moments under pressure", "method": {"name": "r²SCAN+U (U = 1.7 eV on Mn), from cells of slightly less and more volume with the shape and atoms relaxed, at 0 K", "program": "dft", "known_error": "In our tests of r²SCAN on nine mostly stiff crystals without moments, the gap's dE/d ln V was on average 1.0 eV from the measured one and its dE/dP 7 meV per GPa, though a soft crystal's error per GPa can be many times that, and those tests say nothing of a magnet's slopes."}, "notes": ["The remaining notes are on the crystal's structure and ground state.", "In our tests on oxides of divalent Mn or Ni, the gap in r²SCAN with a U was mostly too narrow, by up to 1.8 eV.", "r²SCAN+U can choose the wrong magnetic order, or give one to a crystal that really has none."], "caution": "Some of these results are doubtful; see the notes after them.", "structure": {"cell": {"a": 7.69, "b": 7.819, "c": 9.662, "beta": 111.68}, "sites": [["Sr", "2a", 0, 0, 0], ["Mn", "2b", 0.5, 0, 0], ["Mn", "4e", 0.3078, 0.1201, 0.4668], ["P", "4e", 0.106, 0.061, 0.7044], ["P", "4e", 0.3803, 0.7044, 0.1925], ["O", "4e", 0.0889, 0.5212, 0.8], ["O", "4e", 0.1213, 0.1833, 0.5884], ["O", "4e", 0.1819, 0.6227, 0.1776], ["O", "4e", 0.2298, 0.117, 0.864], ["O", "4e", 0.3309, 0.8735, 0.1113], ["O", "4e", 0.4666, 0.5815, 0.1132], ["O", "4e", 0.4907, 0.7143, 0.359]], "relaxed_in": "r²SCAN+U (U = 1.7 eV on Mn)", "starting_structure": "a measured one from the Crystallography Open Database"}, "values": {"gap_slope_with_pressure_meV_per_GPa": null, "gap_slope_with_log_volume_eV": null, "least_direct_gap_slope_with_log_volume_eV": null, "log_moment_slope_with_log_volume": 0.03, "hydrostatic_bulk_modulus_GPa": 87.2}, "ground_state": {"method": "r²SCAN+U", "program": "dft", "energy_above_hull_meV_per_atom": 0, "band_gap_eV": 4.14, "magnetic_order": "ferrimagnetic", "kind_of_order_is_decided_in_this_method": false}, "notes_on_the_results": {"notes": ["With 2% less and more volume (steps of 0.02 in ln V), and the shape and atoms relaxed, in the same magnetic order, the pressure changes by +1.83 and −1.66 GPa, which is a bulk modulus of 87.2 GPa. Each 1% of volume changes a by 0.35%, b by 0.46% and c by 0.25%, and the angles too.", "The r²SCAN+U gap changes by −31 meV when squeezed and by +21 meV when stretched. Those make no single slope. The squeezed side alone gives a dE/d ln V of 1.54 eV and the stretched side 1.04, and neither counts as a result.", "The least direct gap changes by −31 meV when squeezed and by +13 meV when stretched. Those make no single slope. The squeezed side alone gives a dE/d ln V of 1.55 eV and the stretched side 0.64, and neither counts as a result.", "The integral of the spin density's size, which is 0.67 μB per atom, changes by −0.07% when squeezed and by +0.06% when stretched, so d ln m/d ln V is 0.03. The net moment doesn't change.", "The remaining notes are on the crystal's structure and ground state.", "The magnetic order is undecided, since the lowest states are too close to rank with confidence.", "The gap depends on the order: in r²SCAN+U and on the same k-points, another state, with opposed spins and no net moment, has a gap that is 0.10 eV wider."]}, "run_times": {"this_property": ["r²SCAN+U relaxation in a fixed cell, 7 runs (44 atoms, 72 k-points, spin-polarised): from 75 s (2 steps) to 3.1 min (6 steps) on 16 vCPUs (AMD EPYC), summing to 14 min.", "r²SCAN+U single point with band energies, 3 runs (44 atoms, 72 k-points, spin-polarised): from 65 s (bands at 43 k-points) to 80 s (bands at 49 k-points) on 16 vCPUs (AMD EPYC), summing to 3.5 min.", "Together these used 4.8 vCPU-hours."]}}